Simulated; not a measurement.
{"formula": "Ba2GaAl4Ge3", "space_group": "P-4m2", "property": "relaxed structure and formation energy", "method": {"name": "r²SCAN", "program": "dft", "known_error": "On alloys and other crystals with few anions or none in our tests, it missed measured formation enthalpies by 0.05 eV per atom and volumes by 1.5% on average. Its competing phases and elements may have used any of our builds. Put on one zero, their energies agreed within 0.13 meV per atom in nine of ten, but about one magnetic run in fifty ended in another state."}, "notes": ["A learned potential took the relaxation's first steps, and DFT finished it. No distortion of lower symmetry was looked for, except any that an order of spins or orbitals brings, so the crystal may be unstable against one.", "The hull is built from a list of measured and predicted phases of these elements, in the same method. Most of those were relaxed by a learned potential and then loosely by DFT, which in a few left the potential's cell as it was.", "The states at the Fermi level are averaged over about 0.1 eV.", "A label such as Al1 counts that element's sites, in the structure's order.", "Our list of phases has no other structure of this formula, so none was compared."], "structure": {"cell": {"a": 4.738, "c": 10.242}, "sites": [["Ba", "2g", 0, 0.5, 0.2426], ["Ga", "1a", 0, 0, 0], ["Al", "1c", 0.5, 0.5, 0.5], ["Al", "1d", 0, 0, 0.5], ["Al", "2g", 0, 0.5, 0.8809], ["Ge", "1b", 0.5, 0.5, 0], ["Ge", "2g", 0, 0.5, 0.6213]], "relaxed_in": "r²SCAN", "before_relaxation": {"source": "a calculated one from the Alexandria database", "space_group": "P-4m2", "cell": {"a": 4.777, "c": 10.291}, "sites": [["Ba", "2g", 0, 0.5, 0.2447], ["Ga", "1a", 0, 0, 0], ["Al", "1c", 0.5, 0.5, 0.5], ["Al", "1d", 0, 0, 0.5], ["Al", "2g", 0, 0.5, 0.8803], ["Ge", "1b", 0.5, 0.5, 0], ["Ge", "2g", 0, 0.5, 0.6206]]}}, "values": {"formation_energy_eV_per_atom": -0.376, "energy_above_hull_meV_per_atom": 104, "cohesive_energy_eV_per_atom": 3.67, "band_gap_eV": 0.0, "states_at_fermi_level_per_eV_per_atom": 0.32, "unenhanced_sommerfeld_coefficient_mJ_per_K2_per_mol_of_atoms": 0.75, "density_g_per_cm3": 4.84, "volume_Å3_per_atom": 22.99, "magnetic_order": "none", "dimensions_of_bonding": 3, "is_polar": false, "nearest_neighbours_Å": {"Al–Ge": 2.66, "Ga–Al": 2.66, "Ba–Ga": 3.43}, "neighbours": {"Ba": "2 Ga at 3.43 Å, 6 Ge (2 at 3.43 and 4 at 3.63 Å) and 9 Al (4 at 3.54, 4 at 3.58 and 1 at 3.70 Å) [1 more Ge at 3.88 Å]", "Ga": "4 Al at 2.66 Å, 4 Ge at 3.35 Å and 4 Ba at 3.43 Å", "Al1 and Al2": "4 Ge at 2.68 Å, 4 Al at 3.35 Å and 4 Ba at 3.54 Å", "Al3": "3 Ge at 2.66 Å, 2 Ga at 2.66 Å and 5 Ba (4 at 3.58 and 1 at 3.70 Å)", "Ge1": "4 Al at 2.66 Å, 4 Ga at 3.35 Å and 4 Ba at 3.43 Å", "Ge2": "5 Al (1 at 2.66 and 4 at 2.68 Å) and 4 Ba at 3.63 Å [1 more Ba at 3.88 Å]"}, "lowest_mixture_of_other_formulas": [{"formula": "BaAl2Ge2", "space_group": "Pnma", "share_of_atoms": 0.75, "formation_energy_eV_per_atom": -0.495, "structure_is_from": "the Materials Project"}, {"formula": "BaGa2Al2", "space_group": "I4/mmm", "share_of_atoms": 0.25, "formation_energy_eV_per_atom": -0.438, "structure_is_from": "the Materials Project"}], "energy_above_that_mixture_meV_per_atom": 104}, "notes_on_the_results": {"notes": ["The formation energy is relative to bcc Ba, α-Ga, fcc Al and diamond Ge.", "No lower state came from starting with parallel or opposed spins."]}, "run_times": {"relaxation_and_ground_state": ["The learned potential PET-MAD, first guess at the structure, which DFT may not use (10 atoms): 11 s on 4 vCPUs (Intel Xeon).", "r²SCAN single point, 6 runs (10 atoms): from 10 s (144 k-points, light settings) to 20 s (144 k-points, spin-polarised, light settings) on 4 vCPUs (AMD EPYC), summing to 1.7 min.", "r²SCAN single point, 3 runs (20 atoms, 72 k-points, spin-polarised, light settings): 7 to 15 s each on 16 vCPUs (AMD EPYC), summing to 32 s.", "r²SCAN relaxation (10 atoms, 192 k-points, 5 steps): 8 s on 16 vCPUs (AMD EPYC).", "r²SCAN single point with band energies (10 atoms, 196 k-points, bands at 121 k-points): 9 s on 16 vCPUs (AMD EPYC).", "Together these used 21 vCPU-minutes."]}}